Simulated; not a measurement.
{"formula": "Cs2RbPuCl6", "space_group": "P2_1/c", "property": "orbital make-up of the electronic states", "method": {"name": "r²SCAN+U (U = 1 eV on Pu), with Löwdin's projections of the states", "program": "dft", "known_error": "We haven't tested it with a U on an f shell, and without a U another choice of orbitals often changes a share by 10 to 60% of itself, and typically moves a centre by 0.1 eV, or by 0.3 for an early metal's d and 0.7 for a metal's p."}, "notes": ["The DFT code projects the states on free atoms' orbitals, made orthogonal by Löwdin's method, and our own script averages over energy, so counts and shares are approximate.", "A shell's centre is the mean energy of the middle 80% of its filled states, over all its element's atoms, and its marks are the means around their 10% and 90% points. Its count includes its share of the bonds, so a formally empty shell has one too.", "Energies are from the valence-band top, and states are counted down to −12 eV, or −17 for Cs 5p, Rb 4p, Pu 6d and Cl 3p. A shell may have gaps between its marks, so its centre is a mean and needn't be a level. Weight in a distant band can pull a mark far out, and the centre too.", "The U lowers the filled states of the shell that it acts on and raises the empty ones, so these figures depend on its size.", "In reality the 5f states of Pu are much changed by spin–orbit coupling and by correlation, which are left out, so their figures are only a rough guide.", "The shares of the highest filled and the lowest empty state are means over any states that are degenerate with them. Those within 0.3 eV can differ, since a flatter band nearby can outweigh that state.", "The rest of the states lies in shells that aren't named, such as most elements' outer s, or in no orbital, as between the atoms. Most metals' empty p shells aren't projected on, so their neighbours' counts and shares take in part of that weight.", "The empty d shell of Cs isn't projected on, so the other atoms' shares take in part of that weight.", "The d shell of Pu is wide enough to take in part of the neighbours' states, so its weight in the filled states can be too high.", "These states are calculated without spin–orbit coupling, which would split Cs 5p and Rb 4p.", "The remaining notes are on the crystal's structure and ground state.", "With spin–orbit coupling a gap in r²SCAN+U is usually too narrow, so it needn't be nearer the real one than the gap without.", "r²SCAN+U can choose the wrong magnetic order, or give one to a crystal that really has none."], "caution": "The crystal's structure or ground state is in some doubt; see the notes after the results.", "structure": {"cell": {"a": 7.933, "b": 8.365, "c": 13.967, "beta": 125.22}, "sites": [["Cs", "4e", 0.2703, 0.0638, 0.7491], ["Rb", "2a", 0, 0, 0], ["Pu", "2d", 0.5, 0, 0.5], ["Cl", "4e", 0.1789, 0.0313, 0.2708], ["Cl", "4e", 0.2635, 0.682, 0.0443], ["Cl", "4e", 0.3752, 0.2281, 0.0512]], "relaxed_in": "r²SCAN+U (U = 1 eV on Pu)", "starting_structure": "a calculated one from the Alexandria database"}, "values": {"filled_shells": {"Cs 5p": {"electrons_per_atom": 6.0, "centre_eV": -7.7, "lower_mark_eV": -7.8, "upper_mark_eV": -7.7}, "Rb 4p": {"electrons_per_atom": 6.0, "centre_eV": -10.12, "lower_mark_eV": -10.2, "upper_mark_eV": -10.1}, "Pu 6d": {"electrons_per_atom": 1.8, "centre_eV": null, "lower_mark_eV": null, "upper_mark_eV": -2.9}, "Pu 5f": {"electrons_per_atom": 5.2, "centre_eV": -0.54, "lower_mark_eV": -2.4, "upper_mark_eV": 0.0}, "Cl 3p": {"electrons_per_atom": 5.6, "centre_eV": -2.61, "lower_mark_eV": -3.4, "upper_mark_eV": -2.1}}, "shares_within_0.3_eV_of_the_valence_band_top_percent": {"Pu 5f": 93, "Cl 3p": 6, "the rest": 1}, "shares_within_0.3_eV_of_the_conduction_band_bottom_percent": {"Pu 5f": 92, "Cl 3p": 6, "the rest": 2}, "shares_of_the_highest_filled_state_percent": {"Pu 5f": 99}, "shares_of_the_lowest_empty_state_percent": {"Pu 5f": 93, "Cl 3p": 5, "the rest": 2}, "other_spins_edge_below_the_valence_band_top_eV": 1.98, "other_spins_edge_above_the_conduction_band_bottom_eV": 1.67, "top_and_bottom_have_opposite_spins": false}, "ground_state": {"method": "r²SCAN+U", "program": "dft", "energy_above_hull_meV_per_atom": 8, "magnetic_order": "ferromagnetic", "kind_of_order_is_decided_in_this_method": false}, "notes_on_the_results": {"notes": ["Part of Pu 6d lies far down, among the s bands, which pull its lower mark down to −14.9 eV, and can pull its centre too, which comes out at −5.74 eV, so neither is given as a value.", "The highest energy at which Cs 5p holds most of the states is −7.64 eV, and the next band begins 3.75 eV above that. The highest energy at which Rb 4p holds most of the states is −10.09 eV, and the next band begins 2.30 eV above that.", "The remaining notes are on the crystal's structure and ground state.", "Learned potentials relaxed some other structures of this formula and put them higher, and DFT didn't calculate them, so one may still be lower.", "The ground state's moments on plutonium are the spins alone, without the orbital moments that spin–orbit coupling brings. The real moments on plutonium, and their order, may be quite different, or they may vanish.", "The magnetic order is undecided, since the lowest states are too close to rank with confidence. The spins lie 7.9 Å or more apart and hardly couple, so they would be paramagnetic at all but the lowest temperatures.", "The electrons with a U may settle in several states, and this is the lowest that a search found in this cell."]}, "run_times": {"this_property": ["r²SCAN+U single point with density of states (20 atoms, 36 k-points, 245-point k-mesh for the density of states, spin-polarised): 93 s on 16 vCPUs (AMD EPYC)."]}}